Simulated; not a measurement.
{"series": "the step X–H → bare X + H in a nearby bond, in a cell of charge +1 (X is the site's own atom), at the dangling bonds in a stack of SiO₂ on relaxed Si₀.₇₅Ge₀.₂₅(001)", "what_changes": "the site", "about": "These values are gathered from the members' own records, and the series may have further members that aren't given here. A pair of members is compared in the methods that have both. The methods disagree on it if two put it in opposite orders, each by more than any stated margin, and it's otherwise too close to tell if one is within that margin. Signs are counted likewise. A percentage is null where the mean size is within the margin. Agreement between methods doesn't show that they're right.", "quantities": [{"quantity": "the reverse barrier, in eV", "methods_and_checks": ["Plane-wave PAW DFT, with waves that fade out about a cutoff of 510 eV and end at 561, the one k-point (¼, ¼, ¼) and 0.01 eV of Gaussian smearing. A learned potential proposed each route, and r²SCAN and HSE06 each relaxed its ends and its elastic band, unless a member's note says otherwise. The other hybrids are single points on HSE06's path, and the other functionals on r²SCAN's. Each member has its own lowest route, so the partner atoms can differ, as well as what the series changes. A route has a start and an end. Each is this route's own local minimum, with the reactants or the products side by side, and their lowest form can lie well under it. Against 10 measured activation energies of H₂'s reaction with dangling bonds and of the H's loss, with zero-point terms, HSE06 was 0.35 eV off on average (16% of their size). That missed our marks, but beat predicting no change between like cases. The others' mean misses were: HISS 0.36 eV (17%), r²SCAN 0.39 eV (18%). At the Si and Ge of a channel, its barriers counted from H₂ in the gas were on average 0.33 eV too low (21%), and its energies to free an H atom 0.48 eV too high (18%). Some of the measured barriers count from H₂ dissolved in the oxide, which could move that first error by 0.1 eV (6%) either way. Those are all in Si, SiGe, SiC or SiO₂, and no other material's, passivant's or step's energy was checked. On SiO₂ on relaxed Si₀.₇₅Ge₀.₂₅(001): The alloy's order has two planes of pure Si and two of half Ge in turn, which a trend with depth will follow."], "members": [{"member": "a dangling bond on Ge, backed by three Si, at H112, 0.5 Å into the Si₀.₇₅Ge₀.₂₅ from interface 2, relaxed Si₀.₇₅Ge₀.₂₅(001) under SiO₂", "note": "In r²SCAN another route's end, with the products placed otherwise, lies 0.14 eV under this one's, so the barrier from there is that much higher.", "HSE06": 0.55, "HISS": 0.64, "r²SCAN": 0.53}, {"member": "a dangling bond on Ge, backed by two Si and one Ge, at H106, 0.9 Å into the Si₀.₇₅Ge₀.₂₅ from interface 1, relaxed Si₀.₇₅Ge₀.₂₅(001) under SiO₂", "note": "In r²SCAN another route's end, with the products placed otherwise, lies 0.26 eV under this one's, so the barrier from there is that much higher.", "HSE06": 0.32, "HISS": 0.43, "r²SCAN": 0.3}], "agreement": {"margin": 0.05, "all methods": {"on_each_member's_sign": {"agree": 2, "disagree": 0}, "on_each_pair's_order": {"agree": 1, "disagree": 0}}, "HISS against HSE06": {"on_each_member's_sign": {"agree": 2, "disagree": 0}, "on_each_pair's_order": {"agree": 1, "disagree": 0}, "mean_difference": 0.1, "mean_absolute_difference_as_percent_of_the_mean_size": 23.0, "mean_absolute_difference_in_changes_between_members_as_percent_of_their_mean_size": 8.7}, "r²SCAN against HSE06": {"on_each_member's_sign": {"agree": 2, "disagree": 0}, "on_each_pair's_order": {"agree": 1, "disagree": 0}, "mean_difference": -0.02, "mean_absolute_difference_as_percent_of_the_mean_size": 4.6, "mean_absolute_difference_in_changes_between_members_as_percent_of_their_mean_size": 0.0}}}, {"quantity": "the top's height over the separated reactants, with the site neutral, any molecule in the gas and any carrier at the band edge of Si₀.₇₅Ge₀.₂₅, in eV", "methods_and_checks": ["Plane-wave PAW DFT, with waves that fade out about a cutoff of 510 eV and end at 561, the one k-point (¼, ¼, ¼) and 0.01 eV of Gaussian smearing. A learned potential proposed each route, and r²SCAN and HSE06 each relaxed its ends and its elastic band, unless a member's note says otherwise. The other hybrids are single points on HSE06's path, and the other functionals on r²SCAN's. Each member has its own lowest route, so the partner atoms can differ, as well as what the series changes. A route has a start and an end. Each is this route's own local minimum, with the reactants or the products side by side, and their lowest form can lie well under it. Against 10 measured activation energies of H₂'s reaction with dangling bonds and of the H's loss, with zero-point terms, HSE06 was 0.35 eV off on average (16% of their size). That missed our marks, but beat predicting no change between like cases. The others' mean misses were: HISS 0.36 eV (17%), r²SCAN 0.39 eV (18%). At the Si and Ge of a channel, its barriers counted from H₂ in the gas were on average 0.33 eV too low (21%), and its energies to free an H atom 0.48 eV too high (18%). Some of the measured barriers count from H₂ dissolved in the oxide, which could move that first error by 0.1 eV (6%) either way. Those are all in Si, SiGe, SiC or SiO₂, and no other material's, passivant's or step's energy was checked. On SiO₂ on relaxed Si₀.₇₅Ge₀.₂₅(001): The alloy's order has two planes of pure Si and two of half Ge in turn, which a trend with depth will follow."], "members": [{"member": "a dangling bond on Ge, backed by three Si, at H112, 0.5 Å into the Si₀.₇₅Ge₀.₂₅ from interface 2, relaxed Si₀.₇₅Ge₀.₂₅(001) under SiO₂", "note": "In r²SCAN another route's end, with the products placed otherwise, lies 0.14 eV under this one's, so the barrier from there is that much higher.", "HSE06": 2.34, "HISS": 2.38, "r²SCAN": 2.46}, {"member": "a dangling bond on Ge, backed by two Si and one Ge, at H106, 0.9 Å into the Si₀.₇₅Ge₀.₂₅ from interface 1, relaxed Si₀.₇₅Ge₀.₂₅(001) under SiO₂", "note": "In r²SCAN another route's end, with the products placed otherwise, lies 0.26 eV under this one's, so the barrier from there is that much higher.", "HSE06": 2.42, "HISS": 2.48, "r²SCAN": 2.52}], "agreement": {"margin": 0.05, "all methods": {"on_each_member's_sign": {"agree": 2, "disagree": 0}, "on_each_pair's_order": {"agree": 1, "disagree": 0}}, "HISS against HSE06": {"on_each_member's_sign": {"agree": 2, "disagree": 0}, "on_each_pair's_order": {"agree": 1, "disagree": 0}, "mean_difference": 0.05, "mean_absolute_difference_as_percent_of_the_mean_size": 2.1, "mean_absolute_difference_in_changes_between_members_as_percent_of_their_mean_size": 25.0}, "r²SCAN against HSE06": {"on_each_member's_sign": {"agree": 2, "disagree": 0}, "on_each_pair's_order": {"agree": 1, "disagree": 0}, "mean_difference": 0.11, "mean_absolute_difference_as_percent_of_the_mean_size": 4.6, "mean_absolute_difference_in_changes_between_members_as_percent_of_their_mean_size": 25.0}}}]}